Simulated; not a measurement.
{"formula": "YSc2Ru", "space_group": "Immm", "property": "plasma frequency and Fermi velocity", "method": {"name": "r²SCAN", "program": "The DFT code and BoltzTraP2 26.3.1", "known_error": "In our tests on 28 metals, its plasma frequencies missed the measured ones by 13% in the median and were mostly too high, most of all in the magnets Fe and FeSn, at 1.7 and 2.6 times the measured."}, "notes": ["BoltzTraP2 interpolated the bands from 980 irreducible k-points. The sums over the Fermi surface are at 300 K, without spin–orbit coupling. The plasma frequency is Drude's, unscreened. All electrons are taken to have one mean free path λ, which isn't calculated. Correlations that make electrons heavier are left out."], "values": {"plasma_frequency_eV": 3.44, "rms_fermi_velocity_1e5_m_per_s": 3.36, "resistivity_times_mean_free_path_1e-16_ohm_m2": 14.8, "lowest_plasma_frequency_eV": 2.69, "highest_plasma_frequency_eV": 3.79, "resistivity_times_mean_free_path_along_best_axis_1e-16_ohm_m2": 12.0, "resistivity_times_mean_free_path_along_worst_axis_1e-16_ohm_m2": 23.8}, "structure": {"cell": {"a": 3.393, "b": 5.091, "c": 10.366}, "sites": [["Y", "2a", 0, 0, 0], ["Sc", "4j", 0.5, 0, 0.3014], ["Ru", "2c", 0.5, 0.5, 0]], "relaxed_in": "r²SCAN", "starting_structure": "a calculated one from the Alexandria database"}, "ground_state": {"method": "r²SCAN", "program": "dft", "energy_above_hull_meV_per_atom": 76, "magnetic_order": "none"}, "notes_on_the_results": {"notes": ["The plasma frequency is 3.79 eV along a, 3.73 along b and 2.69 along c, with a root mean square of 3.44. On their own k-mesh, these sums have 0.90 states per eV and atom at the Fermi level.", "The resistivity times λ is 12.0 × 10⁻¹⁶ Ω m² along b, 12.9 along a and 23.8 along c, with a harmonic mean of 14.8."]}, "run_times": {"this_property": ["r²SCAN single point with band energies, 4 runs (4 atoms, 480 k-points): from 17 s (bands at 159 k-points) to 25 s (bands at 320 k-points) on 4 vCPUs (Intel Xeon), summing to 83 s.", "r²SCAN single point with band energies (4 atoms, 480 k-points, bands at 980 k-points): 10 s on 16 vCPUs (Intel Xeon).", "BoltzTraP2, band interpolation and Boltzmann transport, 3 runs (4 atoms, 4 bands): from 3 s (159 irreducible k-points) to 6 s (980 irreducible k-points) on 4 vCPUs (Intel Xeon), summing to 12 s.", "Together these used 9.0 vCPU-minutes."]}}